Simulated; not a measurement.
{"formula": "La3Co2Sn7", "space_group": "Cmmm", "property": "plasma frequency and Fermi velocity", "method": {"name": "r²SCAN", "program": "The DFT code and BoltzTraP2 26.3.1", "known_error": "In our tests on 28 metals, its plasma frequencies missed the measured ones by 13% in the median and were mostly too high, most of all in the magnets Fe and FeSn, at 1.7 and 2.6 times the measured."}, "notes": ["BoltzTraP2 interpolated the bands from 2193 irreducible k-points. The sums over the Fermi surface are at 300 K, without spin–orbit coupling. The plasma frequency is Drude's, unscreened. All electrons are taken to have one mean free path λ, which isn't calculated. Correlations that make electrons heavier are left out.", "These are the figures of the magnetic order that is given, and can change much with that order.", "The remaining notes are on the crystal's structure and ground state.", "r²SCAN puts the magnetic metals Cr, Fe and Co too low in energy beside many of their compounds, so one that has been made can seem unstable, most of all where that element is among its competing phases."], "caution": "The crystal's structure or ground state is in some doubt; see the notes after the results.", "values": {"plasma_frequency_eV": 3.01, "rms_fermi_velocity_1e5_m_per_s": 3.79, "resistivity_times_mean_free_path_1e-16_ohm_m2": 23.5, "lowest_plasma_frequency_eV": 1.9, "highest_plasma_frequency_eV": 3.66, "resistivity_times_mean_free_path_along_best_axis_1e-16_ohm_m2": 16.5, "resistivity_times_mean_free_path_along_worst_axis_1e-16_ohm_m2": 54.9, "spin_polarisation_of_current_percent": 23}, "structure": {"cell": {"a": 4.62, "b": 27.691, "c": 4.639}, "sites": [["La", "2a", 0, 0, 0], ["La", "4j", 0, 0.3152, 0.5], ["Co", "4i", 0, 0.1271, 0], ["Sn", "2c", 0.5, 0, 0.5], ["Sn", "4i", 0, 0.2174, 0], ["Sn", "4i", 0, 0.4094, 0], ["Sn", "4j", 0, 0.0907, 0.5]], "relaxed_in": "r²SCAN", "starting_structure": "a measured one from the Crystallography Open Database"}, "ground_state": {"method": "r²SCAN", "program": "dft", "energy_above_hull_meV_per_atom": 4, "magnetic_order": "ferromagnetic"}, "notes_on_the_results": {"notes": ["The plasma frequency is 3.66 eV along a, 3.18 along c and 1.90 along b, with a root mean square of 3.01.", "The resistivity times λ is 16.5 × 10⁻¹⁶ Ω m² along a, 20.4 along c and 54.9 along b, with a harmonic mean of 23.5.", "The mean plasma frequency is 2.35 eV for the majority spin and 1.87 eV for the minority spin, which add in squares. In these sums the two spins have 0.22 and 0.37 states per eV and atom, with root-mean-square velocities of 4.85 and 2.98 × 10⁵ m/s. With one relaxation time, the current's spin polarisation is 23%, in favour of the majority spin.", "The remaining notes are on the crystal's structure and ground state.", "DFT often gives a metal weak moments that the real one lacks, so this one's may not be real."]}, "run_times": {"this_property": ["r²SCAN single point with band energies, 12 runs (12 atoms, 480 k-points, spin-polarised): from 45 s (bands at 60 k-points) to 1.9 min (bands at 731 k-points) on 16 vCPUs (AMD EPYC), summing to 17 min.", "BoltzTraP2, band interpolation and Boltzmann transport, 5 runs (12 atoms): from 3 s (13 bands, 60 irreducible k-points) to 43 s (14 bands, 2,193 irreducible k-points) on 4 vCPUs (AMD EPYC), summing to 67 s.", "Together these used 4.5 vCPU-hours."]}}